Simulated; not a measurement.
{"property": "charge levels of a point defect", "host": "hafnon, HfSiO₄", "formula": "HfSiO4", "space_group": "I4_1/amd", "defect": "Ti on a site of Hf", "symbol": "Ti_Hf", "method": "The defects' values and the gaps are calculated by DFT, and not measured. The main ones are the hybrid HSE06's, with PBE0's and r²SCAN's beside them where those were obtained. The program is the DFT code, a plane-wave PAW code, at 420 eV, with one mean-value k-point in each supercell. In every functional the cell is held at r²SCAN's lattice, and the host's sites and the distances between them are r²SCAN's. At each charge r²SCAN relaxed many starts in the small cell (sites, bonds made or broken, spins and random moves), and the best of those in the main cell. HSE06 then relaxed the best few at the charges that might be stable, with further starts where a carrier might settle on one atom. PBE0, whose gap is wider, relaxed HSE06's lowest states again. Charged cells have Kumagai and Oba's correction (Phys. Rev. B 89, 195205), by our own code, with the static permittivity. Band edges are the perfect crystal's in the same functional, a hybrid's from a coarse mesh plus r²SCAN's change to a fine one, and they aren't shifted to the measured gap. As a check of the size, r²SCAN's lowest structures were relaxed again in the large cell. There is no spin–orbit coupling, dispersion term or vibrational energy. Each run's spin is collinear and fixed. Open shells with no net spin were tried only on dangling bonds in a covalent crystal, or where some moments had turned over by themselves. Holes on separate anions were mostly tried only with parallel spins, so their net spin is undecided.", "known_error": "Against 60 measured levels of pairs, most of them in Si and none a deep one in an oxide, this method's HSE06 missed by 0.09 eV on average and by at most 0.42, so close levels or spins may be in the wrong order, and 14 of the 60 came out metastable or at or beyond a band's edge. Against 18 measured binding energies HSE06 missed by 0.21 eV on average and by at most 0.74, nearly always binding too strongly. Other functionals' values weren't checked against measurements. Levels in wide-gap oxides and nitrides are probably less sure, since they move with the share of exact exchange. The large cell moved about 95% of r²SCAN's levels and bindings by 0.09 eV or less, though it tends to move a layered host's further. Searching 61 defects again, with three times the random moves, found a lower state in HSE06 for 5 of them, by 0.2 to 0.5 eV, and at 7 of 183 stable charges.", "definitions": "Each charge has the lowest sites, shape and spin that were found for it, so a level may join states on unlike sites. Levels are thermodynamic. Stable charges, structures and unlabelled values are HSE06's. A level at or just beyond an edge is of a localised state, and may lie inside the real gap, above all where HSE06's is too narrow. Another functional's values are for the same charges, from its own valence band, and may lie outside its own gap. They're left out where no such state was obtained in it, or its lowest isn't counted. A state isn't counted if a carrier has over 30% of its weight spread on the far half of the atoms, so shallow, hydrogen-like levels are missing, and such a donor or acceptor shows as charged across the gap. Nor is one in which the host breaks down at an extreme charge, by joining its anions with more holes than the parts bring or by further atoms leaving their sites, though most that have a milder charge's shape do count, as do most pairs with v_O at +2. Such states weren't searched in full. A state's energy is its cell's less the perfect cell's, with its electrons exchanged at the valence band's top and no reservoir for its atoms. Its nearest atoms are in Å from its middle. An atom's moment is the spin in its share of the cell, which can be a neighbour's dangling bond's. A small v is a vacancy.", "notes_with_values_in_HSE06_unless_they_name_another_method": [], "band_gap_eV": {"HSE06": 7.24, "PBE0": 8.02, "r2SCAN": 6.0}, "stable_charges_in_HSE06": [1, 0, -1, -2], "charge_transition_levels": [{"transition": "(+1/0)", "above_valence_band_eV": {"HSE06": 0.1, "PBE0": 0.48}, "below_conduction_band_in_HSE06_eV": 7.14}, {"transition": "(0/-1)", "above_valence_band_eV": {"HSE06": 3.79, "PBE0": 4.17, "r2SCAN": 3.42, "r2SCAN_in_the_large_cell": 3.42}, "below_conduction_band_in_HSE06_eV": 3.45}, {"transition": "(-1/-2)", "above_valence_band_eV": {"HSE06": 6.37, "PBE0": 6.77, "r2SCAN": 5.59, "r2SCAN_in_the_large_cell": 5.59}, "below_conduction_band_in_HSE06_eV": 0.87}], "states": [{"method": "HSE06", "charge": 2, "stable_for_fermi_levels_eV": null, "net_spin_μB": 2, "structure": "One Ti lies on an 8-fold site of Hf, with 7 O at 1.95 to 2.19 Å. Its largest moments, in μB, are 0.57 on O, 0.50 on O, 0.43 on O and 0.40 on O.", "energy_eV": {"HSE06": 13225.249}, "of_which_Kumagai_Oba_correction_eV": 0.249}, {"method": "HSE06", "charge": 1, "stable_for_fermi_levels_eV": [0.0, 0.1], "net_spin_μB": 1, "structure": "One Ti lies on an 8-fold site of Hf, with 7 O at 1.93 to 2.23 Å. Its largest moments, in μB, are 0.67 on O and 0.21 on O.", "energy_eV": {"HSE06": 13225.147}, "of_which_Kumagai_Oba_correction_eV": 0.008, "nearest_atoms": ["Ti 0.00 0.00 0.00", "O 1.91 -0.01 0.27", "O -0.11 1.95 -0.58", "O -0.14 -1.95 -0.60", "O -0.08 1.17 1.71", "O -2.07 -0.01 0.17", "O -0.08 -1.19 1.70", "O 0.97 -0.02 -2.01", "O -1.49 0.16 -2.39", "Si -0.09 -0.01 2.82", "O -3.33 1.17 -3.58"], "next_state_found": {"method": "HSE06", "higher_by_eV": {"HSE06": 0.08}, "net_spin_μB": 1, "structure": "One Ti lies on an 8-fold site of Hf, with 8 O at 1.90 to 2.32 Å. Its largest moments, in μB, are 0.79 on O."}}, {"method": "HSE06", "charge": 0, "stable_for_fermi_levels_eV": [0.1, 3.79], "net_spin_μB": 0, "structure": "One Ti lies on an 8-fold site of Hf, with 8 O at 2.03 to 2.22 Å.", "energy_eV": {"HSE06": 13225.251}, "of_which_Kumagai_Oba_correction_eV": 0, "nearest_atoms": ["Ti 0.00 0.00 0.00", "O -1.99 0.00 0.42", "O 1.99 0.00 0.42", "O 0.00 -1.99 -0.42", "O 0.00 1.99 -0.42", "O 0.00 -1.20 1.87", "O 0.00 1.20 1.87", "O -1.20 0.00 -1.87", "O 1.20 0.00 -1.87", "Si 0.00 0.00 2.96", "Si 0.00 0.00 -2.96"]}, {"method": "HSE06", "charge": -1, "stable_for_fermi_levels_eV": [3.79, 6.37], "net_spin_μB": 1, "structure": "One Ti lies on an 8-fold site of Hf, with 8 O at 2.12 to 2.27 Å. Its largest moments, in μB, are 0.91 on Ti.", "energy_eV": {"HSE06": 13229.041}, "of_which_Kumagai_Oba_correction_eV": 0.254, "nearest_atoms": ["Ti 0.00 0.00 0.00", "O 2.08 0.00 0.40", "O 0.00 2.08 -0.41", "O -2.08 0.00 0.40", "O 0.00 -2.08 -0.41", "O 0.00 1.22 1.92", "O 1.22 0.00 -1.92", "O 0.00 -1.22 1.92", "O -1.22 0.00 -1.92"]}, {"method": "HSE06", "charge": -2, "stable_for_fermi_levels_eV": [6.37, 7.24], "net_spin_μB": 2, "structure": "One Ti lies on an 8-fold site of Hf, with 8 O at 2.11 to 2.70 Å. Its largest moments, in μB, are 1.73 on Ti.", "energy_eV": {"HSE06": 13235.415}, "of_which_Kumagai_Oba_correction_eV": 0.793, "nearest_atoms": ["Ti 0.00 0.00 0.00", "O 0.00 2.10 -0.27", "O -2.13 -0.11 0.50", "O 2.13 -0.11 0.50", "O 0.00 -2.23 -0.24", "O -1.27 -0.09 -1.91", "O 1.27 -0.09 -1.91", "O 0.00 1.13 2.10", "O 0.00 -1.46 2.28", "Si 0.00 -0.09 -2.89"]}], "search": {"charges_tried": [-4, -3, -2, -1, 0, 1, 2, 3], "r2SCAN_relaxations_in_the_small_cell": 308, "r2SCAN_relaxations_in_the_main_cell": 23, "HSE06_relaxations": 12}, "host_crystal": {"lattice": "relaxed in r²SCAN", "primitive_cell_Å": ["3.2908 3.2908 2.9857", "-3.2908 -3.2908 2.9857", "3.2908 -3.2908 -2.9857"], "atoms_Å": ["Hf 0.0000 -1.6454 0.7464", "Hf 3.2908 -1.6454 2.2393", "Si 3.2908 -1.6454 -0.7464", "Si 0.0000 -1.6454 3.7321", "O 3.2908 -2.8605 -1.8219", "O 0.0000 -0.4302 4.8076", "O 1.2151 -1.6454 2.6566", "O 2.0756 -1.6454 0.3291", "O 0.0000 -3.7210 1.1637", "O 3.2908 0.4302 1.8219", "O -1.2151 -1.6454 2.6566", "O 4.5059 -1.6454 0.3291"], "static_permittivity_in_r2SCAN_xx_yy_zz": [11.6, 11.6, 11.6], "supercells": {"small": {"atoms": 96, "nearest_image_Å": 11.1}, "main": {"atoms": 180, "nearest_image_Å": 13.7, "matrix": [[3, 1, 1], [-1, 0, 2], [-2, -3, -2]], "k_point": [0.23, -0.23, 0.25]}, "large": {"atoms": 360, "nearest_image_Å": 15.9}}}, "run_times": ["search of many r²SCAN relaxations, four at a time, in the small cell, 8 runs (96 atoms): 508 to 6,494 s each on 16 vCPUs (AMD EPYC, Intel Xeon).", "r²SCAN relaxation, in the main cell, 24 runs: 76 to 721 s each on 8 vCPUs (AMD EPYC, Intel Xeon).", "HSE06 band edges, in the primitive cell (12 atoms): 20 s on 32 vCPUs (AMD EPYC).", "r²SCAN band edges, in the primitive cell, 2 runs (12 atoms): 6 to 15 s each on 32 vCPUs (AMD EPYC).", "HSE06 relaxation, in the main cell, 13 runs: 7 to 37 s each on one H100.", "r²SCAN relaxation, in the large cell, 4 runs: 5 to 18 s each on one H100.", "PBE0 relaxation, in the main cell, 6 runs: 7 to 16 s each on one H100.", "PBE0 band edges, in the primitive cell (12 atoms): 15 s on 32 vCPUs (AMD EPYC)."]}